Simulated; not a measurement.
{"formula": "PbCeV2O8", "space_group": "I-4m2", "property": "electric field gradients and quadrupole couplings", "method": {"name": "r²SCAN", "program": "dft", "known_error": "In our tests on 74 crystals, 83 quadrupole couplings of various elements lay typically 10% from the measured ones, and within 25% four times in five, though small ones can be far off."}, "notes": ["The gradients are for atoms at rest. Vzz is the tensor's principal value of largest size. A coupling is the size of eQVzz/h, for the isotope's tabulated quadrupole moment Q (Stone, IAEA, INDC(NDS)-0833, 2021). A site's number counts its element's sites in the structure's order.", "Spin–orbit coupling is left out, which can move the gradients at and beside Pb and Ce. In our tests it moved some heavy elements' by next to nothing, and Bi's in Bi₂Se₃ by over half.", "We haven't compared a gradient at Pb with measurement, so the known error doesn't cover it.", "The remaining notes are on the crystal's structure and ground state.", "With spin–orbit coupling a gap in r²SCAN is usually too narrow, so it needn't be nearer the real one than the gap without."], "caution": "Some of these results are doubtful; see the notes after them.", "structure": {"cell": {"a": 7.376, "c": 6.433}, "sites": [["Pb", "2a", 0, 0, 0], ["Ce", "2c", 0, 0.5, 0.25], ["V", "2b", 0, 0, 0.5], ["V", "2d", 0, 0.5, 0.75], ["O", "8i", 0.1876, 0, 0.6583], ["O", "8i", 0.3287, 0, 0.0709]], "relaxed_in": "r²SCAN", "starting_structure": "a calculated one, made by putting other elements into a structure from the Materials Project or the Crystallography Open Database and relaxing it with the learned potential PET-OMat"}, "values": {"sites": {"Pb": {"Vzz_1e21_V_per_m2": 5.08, "asymmetry": 0.0}, "Ce": {"Vzz_1e21_V_per_m2": -3.92, "asymmetry": 0.0}, "V1": {"Vzz_1e21_V_per_m2": -0.49, "asymmetry": 0.0, "Vzz_axis": "along c", "isotope": "51V", "quadrupole_coupling_size_MHz": 0.62, "highest_NQR_line_MHz": 0.133}, "V2": {"Vzz_1e21_V_per_m2": -7.75, "asymmetry": 0.0, "Vzz_axis": "along c", "isotope": "51V", "quadrupole_coupling_size_MHz": 9.75, "highest_NQR_line_MHz": 2.09}, "O1": {"Vzz_1e21_V_per_m2": 2.08, "asymmetry": 0.85, "isotope": "17O", "quadrupole_coupling_size_MHz": 1.29, "highest_NQR_line_MHz": 0.349}, "O2": {"Vzz_1e21_V_per_m2": -2.39, "asymmetry": 0.33, "isotope": "17O", "quadrupole_coupling_size_MHz": 1.48, "highest_NQR_line_MHz": 0.435}}}, "ground_state": {"method": "r²SCAN", "program": "dft", "energy_above_hull_meV_per_atom": 0, "magnetic_order": "none"}, "notes_on_the_results": {"notes": ["By Löwdin's projections, V1's d orbitals hold 3.26 electrons, and dxy + dx²−y² − (dxz + dyz)/2 − dz² is −0.01, with z along the axis of Vzz; V2's d orbitals hold 3.28 electrons, and dxy + dx²−y² − (dxz + dyz)/2 − dz² is −0.08, with z along the axis of Vzz. These counts move charge from anions to cations, so they compare only between sites with like neighbours, and to about 0.03 electron. A positive imbalance makes Vzz more positive, but uneven p orbitals, which aren't counted, often outweigh it.", "Where the asymmetry is near 1, Vzz's sign and axis say little.", "The remaining notes are on the crystal's structure and ground state.", "At its size, the gap in r²SCAN is typically 20 to 40% too narrow, by our tests, and can be under half the real one."]}, "run_times": {"this_property": ["r²SCAN single point with electric field gradients (12 atoms, 6×6×6 k-mesh): 51 s on 4 vCPUs (Intel Xeon).", "r²SCAN single point (12 atoms, 6×6×6 k-mesh): 60 s on 4 vCPUs (Intel Xeon).", "Together these used 7.4 vCPU-minutes."]}}